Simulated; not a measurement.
{"formula": "VFe14Ga", "space_group": "Cmmm", "property": "magnetocrystalline anisotropy and orbital moments", "method": {"name": "r²SCAN with spin–orbit coupling, in the projected form, by second variation, summed by tetrahedra, without the spins' canting", "program": "dft", "known_error": "On 20 ferromagnetic metals in our tests, given their measured structures and orders, it had the measured easy direction for 16 and the anisotropy constant within a factor of two for 10, but another order can reverse its sign. r²SCAN has no unique form for spins that can tilt. On 60 random magnets with small cells, in the DFT code but with smearing, older PAW data and coarser k-meshes, the spin–orbit part in its multicollinear form, which we trust less, differed from the projected form's by a median of 21%, and had the other sign for 6."}, "notes": ["In the calculated order, spins are parallel out to 2.48 Å, and opposed in all of the Fe3–V pairs at 2.49 Å and in none of the Fe5–Fe6 pairs at 2.49 Å. An element's sites are numbered as they come in the structure. The real crystal's pattern can be another.", "The anisotropy field is 2K/M, the magnetic hardness is √(K/μ₀M²), and the bound on the energy product is for a coercivity as large as that field.", "The anisotropy is for 0 K, and includes the dipolar energy. We haven't tested the orbital moments against measurements.", "The remaining notes are on the crystal's structure and ground state.", "r²SCAN puts the magnetic metals Cr, Fe and Co too low in energy beside many of their compounds, so one that has been made can seem unstable, most of all where that element is among its competing phases.", "r²SCAN can give a metal moments that are too large, or that the real one lacks, and can choose the wrong order."], "values": {"anisotropy_constant_MJ_per_m3": 0.48, "anisotropy_energy_meV_per_magnetic_atom": 0.038, "easy_axis": "c", "hard_axis": "b", "direction_is_clear_of_the_k_point_error": true, "anisotropy_field_T": 0.59, "magnetic_hardness_parameter": 0.38, "bound_on_the_energy_product_kJ_per_m3": 690, "spin_magnetisation_T": 2.07, "orbital_moments_μB": {"spins along c": {"V": -0.027, "Fe1": 0.048, "Fe2": 0.048, "Fe3": 0.045, "Fe4": 0.05, "Fe5": 0.05, "Fe6": 0.051}, "spins along a": {"V": -0.026, "Fe1": 0.049, "Fe2": 0.049, "Fe3": 0.049, "Fe4": 0.047, "Fe5": 0.048, "Fe6": 0.049}}}, "structure": {"cell": {"a": 5.825, "b": 8.094, "c": 8.091}, "sites": [["V", "2a", 0, 0, 0], ["Fe", "2c", 0.5, 0, 0.5], ["Fe", "2d", 0, 0, 0.5], ["Fe", "4e", 0.25, 0.25, 0], ["Fe", "4f", 0.25, 0.25, 0.5], ["Fe", "8n", 0, 0.2524, 0.2501], ["Fe", "8o", 0.2464, 0, 0.2543], ["Ga", "2b", 0.5, 0, 0]], "relaxed_in": "r²SCAN", "starting_structure": "a calculated one from the Alexandria database"}, "ground_state": {"method": "r²SCAN", "program": "dft", "energy_above_hull_meV_per_atom": 11, "magnetic_order": "ferrimagnetic"}, "notes_on_the_results": {"notes": ["Spin–orbit coupling is added to the collinear state by second variation. In r²SCAN the spin moments within atomic spheres are V −1.79, Fe1 2.83, Fe2 2.72, Fe3 2.57, Fe4 2.79, Fe5 2.74, Fe6 2.70, Ga −0.09 μB. The magnetic atoms are taken to be those of V, Fe1, Fe2, Fe3, Fe4, Fe5 and Fe6.", "The easiest direction is c. Spins along a cost 0.0382 meV per magnetic atom more, and along b, the hardest, 0.0403. The barrier between the first two is K = 0.48 MJ/m³, to within about 0.03 from the k-points and how they are summed.", "In meV per magnetic atom, the energy along a less that along c is made of +0.049 from spin–orbit coupling in second variation with smearing, +0.005 from removing the smearing and −0.015 from the dipolar fields between the atoms (without a sample's shape). Half the change in each element's spin–orbit energy is V +0.000, Fe +0.046, Ga +0.002. That splits what two elements cause together equally between them, and would add up to the first part if second order were exact.", "Orbital moments are means over a site's atoms, projected on orthogonalised (Löwdin) atomic orbitals, in second variation, and positive where parallel to the atom's spin.", "The dipolar part is summed over the spin density of the run without spin–orbit coupling. It leaves out each atom's field on itself, taking an atom to be all the points that lie nearest to it.", "In its projected form, r²SCAN sees the spin density only along the direction that is being tested, so a tilt of the spins away from that direction has no exchange field. Symmetry lets the spins cant when they lie along some of these directions. The projected form leaves out the energy of that canting, which can exceed the whole anisotropy, and reverse its sign.", "The finest k-mesh has 2,048 points. The directions' energies are summed on it by tetrahedra, which have no smearing but converge more slowly with the k-mesh. The density, the spin and orbital moments and the elements' shares have a Gaussian smearing of 0.1 eV. The PAW data and the cutoff, of 561 eV, are the defaults of the DFT code."]}, "run_times": {"this_property": ["r²SCAN single point (16 atoms, 256 k-points, spin-polarised): 35 s on 8 vCPUs (Intel Xeon).", "NumPy and SciPy, dipolar sum over the spin density: 7 s on 8 vCPUs (Intel Xeon).", "r²SCAN single point with force-theorem magnetic anisotropy, continued from the converged state (16 atoms, 256 k-points, 2,048-point k-mesh for the non-self-consistent bands, spin-polarised): 6.8 min on 8 vCPUs (Intel Xeon).", "Together these used 60 vCPU-minutes."]}}